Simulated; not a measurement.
{"formula": "Sc2OSe2", "space_group": "Ibam", "property": "Bader charges", "method": {"name": "r²SCAN, with Bader's analysis of the density", "program": "our DFT code", "known_error": "In our tests on over 100 crystals, our DFT code's and VASP's mean charges of an element differed by 0.01 e in the median, and by about 0.3 e at most, in perchlorates, where our DFT code's match a calculation with all the electrons."}, "notes": ["A Bader charge is not an oxidation state: in a salt it's usually smaller, and in an alloy it also counts how the atoms share the space.", "Our own script averages the atoms' charges, and gives any maximum of the density on a bond between two like atoms of a non-metal or metalloid to those atoms."], "caution": "The crystal's structure or ground state is in some doubt; see the notes after the results.", "values": {"mean_charges_e": {"Sc": 1.9, "O": -1.38, "Se": -1.21}, "mean_basin_volumes_Å3": {"Sc": 10.2, "O": 13.2, "Se": 28.7}}, "structure": {"cell": {"a": 6.637, "b": 10.101, "c": 5.421}, "sites": [["Sc", "8j", 0.2045, 0.0918, 0], ["O", "4a", 0, 0, 0.25], ["Se", "8j", 0.1311, 0.3522, 0]], "relaxed_in": "r²SCAN", "starting_structure": "a calculated one from the Alexandria database"}, "ground_state": {"method": "r²SCAN", "program": "our DFT code", "energy_above_hull_meV_per_atom": 118, "magnetic_order": "none"}, "notes_on_the_results": {"notes": ["The remaining notes are on the crystal's structure and ground state.", "Another structure of this formula, one from Alexandria in space group C2/m, lies 73 meV per atom below the crystal.", "In r²SCAN, a gap as narrow as this crystal's is often half the real one, or less."]}, "run_times": {"this_property": ["Our DFT code, r²SCAN single point with Bader charges (10 atoms, 240 k-points): 16 s on 4 vCPUs (AMD EPYC)."]}}